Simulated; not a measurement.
{"formula": "La5Al4Br4", "space_group": "I4/mcm", "property": "surface energy and work function", "of": {"face": "(1 0 5)", "termination": "Br, with Br (out of AlBr) at 0.38 Å, La (out of La3Al2) at 1.34 Å, La at 1.98 Å, AlBr at 2.18 Å, Br at 2.84 Å, La2Al2 (out of La3Al2) at 3.21 Å, Br at 3.61 Å, La at 3.79 Å, AlBr at 3.99 Å, Al (out of AlBr) at 4.28 Å, La at 4.48 Å and La3Al2 at 5.03 Å beneath it as cut"}, "method": {"name": "r²SCAN+rVV10 on a slab", "program": "dft", "known_error": "In our r²SCAN tests, work functions were 0.2 eV too low on average and up to 0.7 (37 faces of 16 crystals), and five elements' mean surface energies within 21% of measurement; compounds' are untested."}, "notes": ["The surface stress is rough: in our test on one face of a metal, it went from 0.8 to 1.9 N/m with the mesh and the thickness.", "The cut isn't flat, but goes round some atoms.", "The cut breaks 14.6 La–Br (3.14 to 3.40 Å), 6.3 La–Al (3.15 to 3.35 Å), 1.0 Al–Al (2.80 Å) and 1.0 La–La (3.79 Å) bonds per nm², for the two new faces together.", "The slab is bare and stoichiometric. A learned potential (PET-OMat) chose its cut and starting positions, from which r²SCAN+rVV10 relaxed it, with its middle held. A reconstruction may have been missed, and no other thickness was tried."], "values": {"surface_energy_J_per_m2": 0.75, "work_function_eV": 3.33, "tensile_surface_stress_averaged_over_directions_N_per_m": 0.6, "outer_atoms_move_out_from_slab_middle_A": {"Br": -0.32}}, "structure": {"cell": {"a": 8.298, "c": 20.069}, "sites": [["La", "4a", 0, 0, 0.25], ["La", "16l", 0.1615, 0.6615, 0.1132], ["Al", "16l", 0.1422, 0.6422, 0.2799], ["Br", "8f", 0, 0, 0.0924], ["Br", "8h", 0.3566, 0.8566, 0]], "relaxed_in": "r²SCAN+rVV10", "starting_structure": "a measured one from the Crystallography Open Database", "slab": {"atoms": 78, "thickness_A": 10.8, "surface_cell": {"a": 8.3, "b": 23.41, "gamma": 100.2}}}, "ground_state": {"method": "r²SCAN+rVV10", "program": "dft", "energy_above_hull_meV_per_atom": 0, "magnetic_order": "none"}, "run_times": {"this_property": ["The learned potential PET-OMat, first guess at the structure, which DFT may not use (26 atoms): 11 s on 4 vCPUs (AMD EPYC).", "The learned potential PET-OMat, screening and relaxations of candidate slabs, 2 runs (at most 112 atoms): 2.1 min (1 face) and 6.2 min (13 faces) on 16 vCPUs (AMD EPYC).", "r²SCAN+rVV10 relaxation in a fixed cell, 2 runs (cell with vacuum, 5 steps): 58 s (52 atoms, 25 k-points) and 3.2 min (78 atoms, 10 k-points) on 16 vCPUs (AMD EPYC).", "r²SCAN+rVV10 single point, 4 runs: from 25 s (26 atoms, 7×7×7 k-mesh) to 3.4 min (78 atoms, 21 k-points, cell with vacuum) on 16 vCPUs (AMD EPYC), summing to 7.2 min.", "Together these used 5.3 vCPU-hours.", "These runs were for 2 cuts of its faces together."]}}